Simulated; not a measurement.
{"material": "amorphous SiO₂/largely crystalline HfO₂ with an oxide layer of 75% Lu and 25% Zr", "family": "dipole layers between amorphous silica and largely crystalline hafnia", "design": {"dopant": "Lu", "codopant": "Zr", "share": 25}, "added_cations_1e14_per_cm2": {"Lu": 5.44, "Zr": 1.81}, "method": "Learned potentials made this structure. NEP89 quenched the two films, and PET-MAD relaxed them, and then, with every mass set to 25 u, melted the middle of the stack at 5000 K, held it at 3200 K for 4.5 ps, cooled it to 1400 K in 9 ps and then to 100 K, and relaxed it. r²SCAN at 500 eV (PAW, Γ point, dipole correction) then relaxed it for up to 12 steps, towards 0.12 eV/Å. Atoms tagged 0 stayed where the potentials put them, and those tagged 2 moved as one body. The undoped stacks' and crystalline oxides' values were calculated beforehand in the DFT code, with the same PAW files. A threshold shift is the vacuum step of a blank, which is the same stack with a layer of HfO₂, less this stack's.", "check_against_measurements": "This method missed its check: for six elements, differences between mean shifts were 0.32 V off, where 0.25 was allowed and predicting no change gives 0.44. That supports a large change's direction, and not its size. The other quantities are unchecked. No measured shift was compared for Lu. No measured shift was compared for Zr.", "limits": "There is no silicon channel, gate metal or fixed charge, and the layer was put at the interface by hand. The potentials have no explicit long-range electrostatics. PET-MAD's energies favour large dipoles more than r²SCAN's do, so it probably exaggerates differences between layers. The slab's free faces can set its gap. The melt's height is fixed by an assumed volume for each oxide, which the added thickness mostly repeats.", "note": "This is one small glass. Its step scatters from glass to glass by 0.6 to 1.2 V, depending on the layer, so only the mean of many is a prediction. A state's shares are as the DFT code divides it among the atoms, and another division would give other shares.", "zero_of_the_shifts": "The blank only adds HfO₂ to HfO₂, which should shift nothing, yet its vacuum step lies 0.26 ± 0.05 V from that of the stack with no layer, for an unknown cause. So the zero of these shifts is unsure by about that much, and those from the blank were mostly more negative than the measured ones. This layer's mean shift is negative from the blank and positive from the stack with no layer, so the calculation doesn't show which way it moves a threshold.", "threshold_shift_of_all_cells_V": {"mean": -0.255, "standard_error": 0.071, "cells": 127, "mean_from_the_stack_with_no_layer": 0.009}, "r2SCAN": {"vacuum_step_hafnia_less_silica_eV": -2.032, "slab_gap_eV": 3.836, "highest_filled_state_shares": {"O": 0.93, "Si": 0.03, "Hf": 0.0, "Zr": 0.0, "Lu": 0.04}, "lowest_empty_state_shares": {"O": 0.39, "Si": 0.0, "Hf": 0.61, "Zr": 0.0, "Lu": 0.0}, "threshold_shift_V": 1.057, "largest_force_left_eV_per_angstrom": 0.238, "dopants": {"Lu": {"effective_coordination_number": 5.39, "oxygen_bond_angstrom": 2.21, "share_of_its_oxygens_on_Si": 0.67, "share_of_its_oxygens_on_Hf": 0.3}, "Zr": {"effective_coordination_number": 5.32, "oxygen_bond_angstrom": 2.095, "share_of_its_oxygens_on_Si": 0.0, "share_of_its_oxygens_on_Hf": 0.92}}, "Si_O_Si_bridges": 42, "oxygens_on_one_Si": 13, "O_O_bonds": 0}, "structure_from_the_learned_potentials": {"cell_angstrom": [10.5, 10.5, 29.0], "elements": "O O O O O O Si O Si Si Si O O O O O Si Si Si O O O O O O Si Si Si O O O Si O O O O Si O O O O Si O O O O Si Si O O Si Si O O Si O O O O O Si Si Si Si O O O Si O O O Si O O Hf O O Hf O Hf O O O Hf O Hf O O O O Hf O Hf Hf Hf Hf O O O O O O Hf O O O Hf O Hf O O O O Hf O O Hf Hf O O O Hf O O Hf O Hf O O O Hf Hf O O O Hf Hf O O O O Hf O O O O Zr O O Lu O O Lu Lu O O O O Lu Lu Lu O O O Zr", "tags": "101110011011010001010010011000100001011110010000100011110011111001010101211122122221221112212111211211222111121122221212211221122111221221112221111111111111111111111", "positions_angstrom": [[7.75, 4.052, 11.54], [5.072, 6.774, 6.364], [5.804, 4.109, 9.427], [5.943, 3.171, 14.686], [9.791, 5.424, 12.604], [7.881, 7.636, 6.027], [1.552, 8.604, 6.369], [5.844, 9.131, 10.412], [4.663, 5.29, 9.471], [4.148, 9.952, 6.202], [8.492, 0.072, 13.339], [5.41, 6.619, 9.989], [2.979, 3.093, 6.271], [2.826, 2.853, 11.803], [3.766, 5.393, 8.094], [9.77, 1.144, 8.459], [4.413, 2.364, 6.503], [6.756, 10.391, 10.794], [8.202, 1.289, 8.862], [0.694, 3.948, 14.435], [1.189, 4.68, 7.853], [5.832, 3.13, 6.195], [7.343, 10.124, 12.285], [2.469, 7.542, 7.234], [9.342, 5.638, 5.306], [0.587, 9.988, 11.52], [3.15, 1.269, 11.668], [9.357, 4.074, 5.752], [6.7, 7.83, 8.218], [0.802, 9.751, 7.233], [0.927, 6.735, 9.717], [0.252, 5.694, 8.714], [4.373, 0.968, 5.654], [9.897, 6.681, 7.714], [2.63, 5.498, 5.771], [7.979, 7.51, 10.532], [3.447, 0.871, 8.656], [1.666, 0.294, 14.431], [0.486, 9.903, 9.905], [4.114, 0.925, 12.904], [0.291, 6.434, 15.031], [7.42, 2.819, 6.475], [1.883, 1.278, 8.473], [5.412, 3.446, 11.814], [0.444, 3.66, 5.665], [4.423, 2.023, 8.091], [1.805, 4.212, 6.396], [0.62, 0.262, 8.472], [6.236, 1.443, 10.938], [3.784, 10.035, 7.794], [9.432, 7.019, 6.174], [6.34, 7.835, 6.641], [7.882, 10.428, 9.641], [9.771, 4.947, 9.964], [6.559, 7.743, 9.824], [2.608, 5.304, 16.035], [8.34, 2.939, 5.066], [7.462, 1.465, 7.408], [1.274, 7.029, 17.556], [3.7, 0.727, 10.246], [3.903, 4.076, 11.929], [9.379, 4.161, 11.389], [1.714, 6.692, 16.009], [3.541, 6.37, 6.819], [8.438, 3.956, 7.151], [7.893, 2.64, 9.634], [2.795, 9.296, 5.497], [6.637, 3.241, 10.565], [5.598, 9.187, 6.077], [8.641, 9.647, 14.643], [0.24, 7.899, 5.63], [10.098, 5.118, 14.272], [7.719, 3.124, 21.915], [5.158, 0.966, 16.695], [4.911, 4.709, 18.615], [2.291, 8.002, 15.296], [7.718, 10.126, 21.916], [3.88, 1.371, 22.413], [3.653, 4.793, 20.284], [1.215, 6.62, 23.508], [7.762, 1.373, 23.873], [10.247, 6.622, 22.114], [10.246, 3.122, 22.116], [7.506, 3.494, 16.084], [2.509, 4.87, 23.884], [1.215, 3.12, 23.508], [5.829, 2.816, 19.121], [3.624, 8.404, 20.294], [8.516, 1.415, 20.019], [7.762, 4.872, 23.871], [6.469, 3.119, 23.502], [9.008, 8.448, 20.268], [9.132, 4.871, 22.4], [7.755, 3.338, 19.697], [2.064, 3.276, 19.792], [10.26, 8.422, 18.305], [0.069, 1.37, 23.928], [3.191, 1.37, 20.18], [0.402, 10.425, 19.097], [5.322, 1.369, 23.934], [7.942, 1.54, 16.528], [8.326, 1.638, 13.7], [1.215, 10.119, 23.508], [0.068, 4.871, 23.93], [2.468, 6.624, 21.926], [6.543, 8.104, 19.626], [6.907, 10.3, 16.122], [8.95, 4.863, 20.342], [4.548, 1.363, 18.506], [10.245, 10.12, 22.117], [8.434, 9.896, 17.959], [5.784, 10.496, 19.283], [4.993, 10.12, 22.121], [6.469, 6.619, 23.502], [2.51, 1.374, 23.885], [5.322, 8.369, 23.933], [7.645, 9.994, 19.797], [9.132, 1.371, 22.401], [3.353, 3.235, 18.157], [2.467, 3.125, 21.925], [7.72, 6.624, 21.915], [7.993, 6.617, 19.741], [1.142, 8.149, 19.831], [2.51, 8.372, 23.882], [3.881, 8.37, 22.411], [8.954, 6.967, 18.093], [2.375, 6.578, 19.68], [5.322, 4.87, 23.933], [7.761, 8.372, 23.87], [8.332, 3.716, 17.866], [2.18, 9.96, 19.855], [4.264, 4.191, 15.189], [0.068, 8.369, 23.93], [4.993, 3.12, 22.121], [10.234, 2.927, 11.829], [6.469, 10.119, 23.503], [9.133, 8.37, 22.4], [0.089, 1.885, 15.911], [5.897, 8.757, 16.843], [0.776, 2.468, 18.429], [4.994, 6.619, 22.119], [3.88, 4.87, 22.412], [2.467, 10.126, 21.926], [1.201, 5.007, 19.573], [0.608, 8.534, 12.213], [8.719, 4.625, 14.98], [9.918, 0.987, 17.541], [9.886, 0.141, 12.465], [3.16, 2.583, 15.428], [0.334, 1.964, 13.643], [5.671, 4.585, 16.711], [3.374, 10.041, 18.221], [1.466, 3.365, 16.533], [9.95, 7.088, 11.097], [4.039, 6.599, 18.388], [6.539, 5.21, 19.56], [0.119, 9.632, 16.7], [3.835, 4.789, 13.364], [3.722, 0.482, 15.008], [0.561, 9.088, 14.696], [6.179, 1.745, 13.166], [5.9, 0.075, 14.483], [3.597, 4.992, 10.654], [1.686, 0.616, 11.859], [4.919, 8.523, 18.526]]}, "structure_after_r2SCAN": {"cell_angstrom": [10.5, 10.5, 29.0], "elements": "O O O O O O Si O Si Si Si O O O O O Si Si Si O O O O O O Si Si Si O O O Si O O O O Si O O O O Si O O O O Si Si O O Si Si O O Si O O O O O Si Si Si Si O O O Si O O O Si O O Hf O O Hf O Hf O O O Hf O Hf O O O O Hf O Hf Hf Hf Hf O O O O O O Hf O O O Hf O Hf O O O O Hf O O Hf Hf O O O Hf O O Hf O Hf O O O Hf Hf O O O Hf Hf O O O O Hf O O O O Zr O O Lu O O Lu Lu O O O O Lu Lu Lu O O O Zr", "tags": "101110011011010001010010011000100001011110010000100011110011111001010101211122122221221112212111211211222111121122221212211221122111221221112221111111111111111111111", "positions_angstrom": [[7.627, 4.029, 11.538], [5.072, 6.774, 6.364], [5.728, 4.048, 9.438], [5.563, 3.07, 14.704], [9.548, 5.402, 12.61], [7.881, 7.636, 6.027], [1.552, 8.604, 6.369], [5.692, 9.137, 10.262], [4.633, 5.263, 9.475], [4.148, 9.952, 6.202], [8.4, -0.185, 13.036], [5.397, 6.578, 9.99], [2.979, 3.093, 6.271], [2.744, 2.829, 11.735], [3.766, 5.393, 8.094], [9.77, 1.144, 8.459], [4.413, 2.364, 6.503], [6.588, 10.392, 10.691], [8.202, 1.289, 8.862], [0.229, 3.829, 14.45], [1.189, 4.68, 7.853], [5.832, 3.13, 6.195], [7.008, 10.071, 12.233], [2.469, 7.542, 7.234], [9.342, 5.638, 5.306], [0.493, 9.959, 11.419], [3.014, 1.244, 11.625], [9.357, 4.074, 5.752], [6.7, 7.83, 8.218], [0.802, 9.751, 7.233], [0.898, 6.71, 9.756], [0.252, 5.694, 8.714], [4.373, 0.968, 5.654], [9.897, 6.681, 7.714], [2.63, 5.498, 5.771], [7.888, 7.578, 10.571], [3.447, 0.871, 8.656], [1.337, 0.151, 14.348], [0.545, 9.81, 9.816], [3.96, 0.856, 12.87], [-0.057, 6.337, 15.037], [7.42, 2.819, 6.475], [1.883, 1.278, 8.473], [5.317, 3.408, 11.872], [0.444, 3.66, 5.665], [4.423, 2.023, 8.091], [1.805, 4.212, 6.396], [0.62, 0.262, 8.472], [6.112, 1.455, 10.906], [3.784, 10.035, 7.794], [9.432, 7.019, 6.174], [6.34, 7.835, 6.641], [7.787, 10.436, 9.614], [9.684, 4.968, 9.945], [6.488, 7.747, 9.808], [2.174, 5.146, 16.109], [8.34, 2.939, 5.066], [7.462, 1.465, 7.408], [0.652, 6.853, 17.593], [3.641, 0.686, 10.246], [3.814, 4.048, 11.901], [9.241, 4.159, 11.335], [1.288, 6.54, 16.1], [3.541, 6.37, 6.819], [8.438, 3.956, 7.151], [7.857, 2.614, 9.665], [2.795, 9.296, 5.497], [6.545, 3.18, 10.576], [5.598, 9.187, 6.077], [8.779, 9.138, 14.002], [0.24, 7.899, 5.63], [9.707, 5.056, 14.262], [6.862, 3.1, 21.93], [4.43, 1.072, 16.745], [4.176, 4.682, 18.567], [1.993, 7.83, 15.502], [6.862, 10.101, 21.931], [3.024, 1.346, 22.427], [2.878, 4.745, 20.264], [0.358, 6.595, 23.522], [6.906, 1.348, 23.887], [9.39, 6.597, 22.128], [9.389, 3.097, 22.13], [7.015, 3.569, 16.112], [1.653, 4.846, 23.898], [0.358, 3.095, 23.523], [5.062, 2.8, 19.193], [2.831, 8.364, 20.312], [7.749, 1.387, 20.149], [6.905, 4.848, 23.886], [5.613, 3.095, 23.517], [8.264, 8.408, 20.272], [8.276, 4.846, 22.415], [6.984, 3.304, 19.738], [1.293, 3.251, 19.786], [9.551, 8.337, 18.234], [-0.788, 1.346, 23.943], [2.434, 1.34, 20.228], [-0.333, 10.348, 19.029], [4.466, 1.345, 23.948], [7.455, 1.581, 16.466], [8.24, 1.326, 13.645], [0.359, 10.095, 23.523], [-0.788, 4.847, 23.944], [1.612, 6.599, 21.941], [5.806, 8.11, 19.638], [6.107, 10.463, 16.498], [8.147, 4.85, 20.374], [3.784, 1.353, 18.598], [9.388, 10.096, 22.132], [7.741, 9.889, 17.925], [5.177, 10.512, 19.137], [4.136, 10.096, 22.135], [5.612, 6.595, 23.516], [1.653, 1.349, 23.9], [4.465, 8.345, 23.948], [6.98, 9.974, 19.806], [8.276, 1.346, 22.415], [2.644, 3.163, 18.155], [1.611, 3.1, 21.94], [6.863, 6.6, 21.93], [7.228, 6.596, 19.738], [0.382, 8.095, 19.791], [1.653, 8.348, 23.897], [3.025, 8.346, 22.426], [8.207, 6.916, 18.085], [1.615, 6.518, 19.656], [4.466, 4.846, 23.948], [6.905, 8.347, 23.885], [7.656, 3.673, 17.95], [1.409, 9.904, 19.866], [3.845, 4.094, 15.126], [-0.789, 8.345, 23.945], [4.137, 3.096, 22.135], [10.117, 2.944, 11.785], [5.613, 10.095, 23.517], [8.276, 8.346, 22.415], [-0.282, 1.683, 15.818], [5.09, 8.777, 16.868], [0.111, 2.405, 18.359], [4.137, 6.595, 22.134], [3.024, 4.845, 22.427], [1.611, 10.102, 21.941], [0.416, 4.961, 19.642], [0.547, 8.56, 12.212], [8.305, 4.619, 14.987], [9.364, 0.882, 17.37], [9.596, 0.145, 11.934], [2.689, 2.52, 15.264], [-0.009, 1.839, 13.554], [5.11, 4.533, 16.73], [2.664, 10.036, 18.289], [1.011, 3.207, 16.468], [9.861, 7.09, 11.113], [3.329, 6.563, 18.416], [5.777, 5.196, 19.526], [-0.514, 9.472, 16.613], [3.608, 4.777, 13.325], [3.334, 0.461, 14.879], [0.326, 8.887, 14.63], [6.05, 1.604, 13.203], [5.627, 0.054, 14.66], [3.543, 4.982, 10.635], [1.531, 0.631, 11.817], [4.174, 8.486, 18.542]]}, "run_times": ["melt and quench of 2 cells with the learned potential PET-MAD, 64 runs (165 atoms): 2,137 to 4,841 s each on 4 vCPUs (AMD EPYC, Intel Xeon).", "r²SCAN relaxation, 127 runs (165 atoms): 140 to 736 s each on 16 vCPUs (AMD EPYC, Intel Xeon).", "HSE06 single point, 4 runs (165 atoms): 404 to 910 s each on 16 vCPUs (AMD EPYC, Intel Xeon)."]}